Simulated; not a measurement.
{"material": "amorphous SiO₂/largely crystalline HfO₂ with an oxide layer of Tb, at 10.9×10¹⁴ cations/cm²", "family": "thinner and thicker dipole layers between amorphous silica and largely crystalline hafnia", "design": {"dopant": "Tb", "codopant": null, "share": 50, "cations": 12}, "added_cations_1e14_per_cm2": {"Tb": 10.88}, "method": "Learned potentials made this structure. NEP89 quenched the two films, and PET-MAD relaxed them, and then, with every mass set to 25 u, melted the middle of the stack at 5000 K, held it at 3200 K for 4.5 ps, cooled it to 1400 K in 9 ps and then to 100 K, and relaxed it. r²SCAN in our DFT code at 500 eV (PAW, Γ point, dipole correction) then relaxed it for up to 12 steps, towards 0.12 eV/Å. Atoms tagged 0 stayed where the potentials put them, and those tagged 2 moved as one body. The undoped stacks' and crystalline oxides' values were calculated beforehand in our DFT code, with the same PAW files. A threshold shift is the vacuum step of a blank, which is the same stack with a layer of HfO₂, less this stack's. The learned potential is poor for open 4f shells, so it melted Y in place of Tb, and only the DFT relaxation tells the two apart. There Tb is trivalent, with its 4f electrons held in the core, so their levels are left out of the gap. The blank's layer has as many cations as this one. What HSE06 adds to the blank is taken from a blank with eight. No cell was tested for whether bonds still join the silica to the hafnia.", "check_against_measurements": "At this dose the method failed its check. With La, Al and Y, mean shifts from the blank were 0.37 V off, where predicting no shift gives 0.29, though the three came out in the measured order. From the stack with no layer, which wasn't the check's zero, they were 0.20 V off. The measured values were interpolated or scaled from other doses, and the other elements and quantities are unchecked at this one. No measured shift was compared for Tb.", "limits": "There is no silicon channel, gate metal or fixed charge, and the layer was put at the interface by hand. The potentials have no explicit long-range electrostatics. PET-MAD's energies favour large dipoles more than r²SCAN's do, so it probably exaggerates differences between layers. The slab's free faces can set its gap. The melt's height is fixed by an assumed volume for each oxide, which the added thickness mostly repeats.", "note": "This is one small glass. Its step scatters from glass to glass by 0.6 to 1.2 V, depending on the layer, so only the mean of many is a prediction. A state's shares are as our DFT code divides it among the atoms, and another division would give other shares.", "caution": "Some of these results are doubtful; see the notes after them.", "zero_of_the_shifts": "The blank only adds HfO₂ to HfO₂, which should shift nothing, yet its vacuum step lies 0.41 ± 0.05 V from that of the stack with no layer, for an unknown cause. So the zero of these shifts is unsure by about that much, and those from the blank were mostly more negative than the measured ones.", "threshold_shift_of_all_cells_V": {"mean": -0.633, "standard_error": 0.089, "cells": 128, "mean_from_the_stack_with_no_layer": -0.223}, "r2SCAN": {"vacuum_step_hafnia_less_silica_eV": -1.035, "slab_gap_eV": 4.392, "highest_filled_state_shares": {"Si": 0.0, "O": 0.95, "Hf": 0.02, "Tb": 0.02}, "lowest_empty_state_shares": {"Si": 0.04, "O": 0.62, "Hf": 0.13, "Tb": 0.22}, "threshold_shift_V": -0.623, "largest_force_left_eV_per_angstrom": 0.09, "dopants": {"Tb": {"effective_coordination_number": 5.06, "oxygen_bond_angstrom": 2.259, "share_of_its_oxygens_on_Si": 0.45, "share_of_its_oxygens_on_Hf": 0.5}}, "Si_O_Si_bridges": 40, "oxygens_on_one_Si": 16, "O_O_bonds": 0}, "structure_from_the_learned_potentials": {"cell_angstrom": [10.5, 10.5, 30.0], "elements": "Si O Si Si Si O O O O Si O O Si O O O O O Si O O Si O O Si Si O Si O Si O O O O Si O O Si O Si O O O Si Si O Si Si Si O Si O O O Si O O O O O O O O Si O O O O O Si O O Hf O Hf O O O O O O Hf O O O Hf Hf O Hf O O Hf Hf Hf O O Hf O Hf O O Hf Hf Hf O Hf O O O Hf O O Hf Hf Hf O O O O O O Hf O O Hf O O O O O O O O O O Hf O O Hf Hf O O O O Tb Tb O O O O O Tb O O O Tb Tb Tb O Tb O O Tb Tb O Tb Tb O O O O O Tb O", "tags": "000010011100010000011100110110011101101110000110110000111001101111001000221212122212212122222111211121122122221122122121122111222221111112111111111111111111111111111111111111", "positions_angstrom": [[8.664, 9.329, 6.052], [10.185, 8.838, 5.992], [7.684, 6.596, 5.906], [7.259, 2.282, 8.331], [8.818, 8.981, 10.932], [2.057, 10.131, 5.974], [5.978, 1.662, 7.538], [2.906, 5.074, 10.664], [5.67, 1.199, 14.734], [1.752, 1.763, 8.77], [9.453, 3.037, 5.059], [3.985, 9.291, 7.449], [4.941, 5.082, 6.079], [10.142, 9.009, 10.051], [10.035, 4.465, 7.308], [1.264, 8.725, 8.037], [8.048, 9.364, 7.572], [1.68, 3.224, 8.105], [7.469, 8.053, 8.372], [6.21, 9.416, 13.885], [3.595, 7.321, 9.356], [5.597, 8.08, 14.671], [6.226, 5.941, 5.562], [8.746, 0.332, 5.442], [5.425, 4.307, 8.991], [4.024, 6.279, 10.495], [8.416, 2.32, 7.216], [7.612, 1.359, 11.39], [4.704, 2.999, 9.593], [5.539, 1.998, 5.992], [4.389, 0.881, 5.722], [1.112, 6.469, 12.014], [2.108, 9.61, 10.547], [7.479, 1.588, 9.792], [3.386, 0.126, 6.763], [2.068, 1.96, 10.362], [0.474, 5.016, 9.738], [2.026, 5.938, 5.926], [8.574, 0.052, 11.498], [5.41, 0.288, 13.408], [6.958, 3.856, 8.646], [6.88, 1.986, 5.069], [7.811, 8.13, 5.304], [4.512, 8.522, 8.75], [0.859, 4.606, 8.222], [0.606, 0.623, 8.789], [7.91, 3.747, 13.43], [1.22, 8.806, 6.416], [1.323, 5.158, 11.118], [5.388, 5.439, 10.207], [9.922, 4.499, 5.679], [8.8, 5.603, 5.283], [1.813, 5.718, 7.527], [5.887, 7.891, 8.231], [1.812, 2.349, 11.983], [1.099, 3.825, 12.034], [7.75, 8.249, 9.97], [4.932, 5.23, 7.682], [3.539, 5.602, 5.46], [4.003, 7.855, 14.537], [8.236, 2.48, 12.368], [0.9, 5.006, 5.162], [4.835, 9.636, 9.865], [0.986, 9.596, 9.39], [0.945, 1.276, 12.776], [9.009, 8.365, 12.394], [4.967, 3.49, 5.768], [1.839, 7.519, 5.673], [3.379, 2.54, 12.369], [8.409, 1.913, 5.645], [7.998, 6.759, 7.52], [3.024, 1.074, 8.006], [6.234, 5.245, 23.416], [7.346, 3.495, 23.125], [4.546, 10.487, 20.783], [10.067, 10.492, 22.928], [0.734, 3.423, 19.324], [7.676, 1.746, 24.939], [5.977, 1.658, 21.261], [4.868, 1.742, 24.891], [10.066, 3.488, 22.923], [3.57, 10.492, 24.514], [8.067, 8.207, 17.721], [2.098, 10.491, 23.122], [7.347, 10.497, 23.126], [1.999, 8.806, 19.506], [0.982, 1.742, 23.404], [6.106, 7.096, 19.308], [0.984, 8.742, 23.407], [2.426, 8.743, 24.937], [2.425, 1.745, 24.93], [8.822, 3.492, 24.512], [0.984, 5.241, 23.405], [9.849, 3.5, 20.744], [8.856, 4.974, 13.134], [8.667, 1.76, 21.018], [6.235, 8.746, 23.414], [1.815, 8.685, 17.327], [9.952, 6.949, 20.866], [8.57, 3.196, 19.001], [4.818, 10.495, 22.931], [4.637, 6.982, 20.732], [8.913, 3.283, 16.923], [8.821, 10.494, 24.514], [7.678, 5.243, 24.941], [1.967, 1.673, 19.441], [10.12, 1.743, 24.884], [4.868, 5.244, 24.89], [2.096, 6.992, 23.123], [6.232, 1.745, 23.414], [3.466, 8.705, 21.035], [5.837, 8.445, 16.286], [3.57, 6.991, 24.515], [3.568, 3.492, 24.514], [9.831, 0.022, 20.759], [10.065, 6.991, 22.924], [4.868, 8.742, 24.887], [8.707, 8.589, 20.779], [2.425, 5.242, 24.936], [0.622, 10.497, 19.177], [8.779, 5.355, 20.508], [8.824, 6.993, 24.515], [7.678, 8.749, 24.941], [0.7, 1.677, 21.232], [4.7, 3.517, 20.872], [3.55, 5.13, 20.541], [4.817, 6.993, 22.93], [10.12, 5.24, 24.88], [4.817, 3.492, 22.932], [2.097, 3.494, 23.119], [10.12, 8.738, 24.883], [6.101, 5.296, 16.868], [0.508, 7.199, 19.183], [5.971, 8.811, 21.254], [2.897, 2.724, 18.019], [7.173, 8.858, 19.518], [0.713, 5.278, 21.278], [7.346, 6.996, 23.131], [7.216, 1.685, 19.519], [7.513, 6.72, 16.353], [3.34, 7.228, 19.028], [8.43, 0.035, 19.15], [3.431, 1.909, 20.833], [0.738, 8.806, 21.25], [9.942, 6.792, 13.484], [10.05, 10.296, 13.532], [8.031, 3.287, 15.02], [7.215, 1.928, 17.185], [5.909, 10.467, 19.191], [6.643, 6.866, 14.486], [3.165, 10.469, 19.255], [4.212, 1.024, 10.563], [9.102, 10.221, 15.556], [3.865, 4.019, 14.852], [5.969, 5.229, 21.276], [2.693, 8.543, 12.549], [1.861, 5.351, 19.186], [4.298, 4.479, 12.807], [0.166, 2.857, 16.334], [2.176, 3.597, 16.247], [0.904, 8.707, 13.819], [5.851, 3.294, 19.262], [7.055, 10.483, 16.193], [3.407, 7.372, 16.79], [9.36, 7.21, 15.56], [10.153, 8.712, 16.914], [7.078, 5.085, 19.112], [2.227, 5.586, 16.997], [4.1, 6.824, 12.006], [8.618, 5.217, 17.278], [6.28, 3.962, 13.404], [3.999, 10.37, 12.777], [5.806, 3.427, 15.672], [6.133, 0.972, 12.023]]}, "structure_after_r2SCAN": {"cell_angstrom": [10.5, 10.5, 30.0], "elements": "Si O Si Si Si O O O O Si O O Si O O O O O Si O O Si O O Si Si O Si O Si O O O O Si O O Si O Si O O O Si Si O Si Si Si O Si O O O Si O O O O O O O O Si O O O O O Si O O Hf O Hf O O O O O O Hf O O O Hf Hf O Hf O O Hf Hf Hf O O Hf O Hf O O Hf Hf Hf O Hf O O O Hf O O Hf Hf Hf O O O O O O Hf O O Hf O O O O O O O O O O Hf O O Hf Hf O O O O Tb Tb O O O O O Tb O O O Tb Tb Tb O Tb O O Tb Tb O Tb Tb O O O O O Tb O", "tags": "000010011100010000011100110110011101101110000110110000111001101111001000221212122212212122222111211121122122221122122121122111222221111112111111111111111111111111111111111111", "positions_angstrom": [[8.664, 9.329, 6.052], [10.185, 8.838, 5.992], [7.684, 6.596, 5.906], [7.259, 2.282, 8.331], [8.845, 8.937, 10.886], [2.057, 10.131, 5.974], [5.978, 1.662, 7.538], [2.943, 5.033, 10.423], [5.747, 1.098, 14.634], [1.735, 1.766, 8.746], [9.453, 3.037, 5.059], [3.985, 9.291, 7.449], [4.941, 5.082, 6.079], [10.183, 9.0, 10.03], [10.035, 4.465, 7.308], [1.264, 8.725, 8.037], [8.048, 9.364, 7.572], [1.68, 3.224, 8.105], [7.469, 8.053, 8.372], [6.362, 9.39, 13.58], [3.551, 7.323, 9.255], [5.768, 8.034, 14.314], [6.226, 5.941, 5.562], [8.746, 0.332, 5.442], [5.469, 4.316, 8.971], [4.029, 6.268, 10.352], [8.416, 2.32, 7.216], [7.663, 1.314, 11.297], [4.772, 3.026, 9.633], [5.539, 1.998, 5.992], [4.389, 0.881, 5.722], [1.281, 6.546, 11.812], [2.152, 9.726, 10.454], [7.505, 1.516, 9.715], [3.386, 0.126, 6.763], [2.049, 1.999, 10.321], [0.446, 4.979, 9.734], [2.026, 5.938, 5.926], [8.579, -0.009, 11.417], [5.49, 0.26, 13.277], [6.996, 3.859, 8.635], [6.88, 1.986, 5.069], [7.811, 8.13, 5.304], [4.512, 8.522, 8.75], [0.859, 4.606, 8.222], [0.576, 0.643, 8.736], [8.078, 3.721, 13.143], [1.22, 8.806, 6.416], [1.42, 5.173, 11.015], [5.44, 5.48, 10.142], [9.922, 4.499, 5.679], [8.8, 5.603, 5.283], [1.813, 5.718, 7.527], [5.887, 7.891, 8.231], [1.88, 2.392, 11.939], [1.266, 3.913, 12.039], [7.778, 8.19, 9.954], [4.932, 5.23, 7.682], [3.539, 5.602, 5.46], [4.169, 7.855, 14.186], [8.428, 2.421, 12.161], [0.9, 5.006, 5.162], [4.859, 9.56, 9.913], [0.989, 9.635, 9.352], [1.015, 1.346, 12.744], [9.063, 8.342, 12.339], [4.967, 3.49, 5.768], [1.839, 7.519, 5.673], [3.456, 2.496, 12.273], [8.409, 1.913, 5.645], [7.998, 6.759, 7.52], [3.024, 1.074, 8.006], [6.422, 5.166, 22.888], [7.534, 3.416, 22.597], [4.731, 10.416, 20.253], [10.255, 10.414, 22.4], [0.855, 3.309, 18.786], [7.865, 1.667, 24.411], [6.146, 1.567, 20.742], [5.056, 1.664, 24.363], [10.254, 3.409, 22.396], [3.758, 10.414, 23.986], [8.198, 8.191, 17.283], [2.286, 10.413, 22.594], [7.536, 10.419, 22.598], [2.211, 8.718, 18.99], [1.171, 1.664, 22.877], [6.26, 7.045, 18.844], [1.172, 8.664, 22.879], [2.614, 8.665, 24.409], [2.613, 1.666, 24.403], [9.01, 3.414, 23.984], [1.172, 5.162, 22.878], [10.023, 3.431, 20.256], [9.006, 4.938, 12.781], [8.864, 1.666, 20.552], [6.423, 8.668, 22.886], [2.106, 8.598, 16.865], [10.146, 6.876, 20.348], [8.72, 3.162, 18.613], [5.006, 10.417, 22.404], [4.793, 6.876, 20.234], [9.12, 3.202, 16.552], [9.01, 10.416, 23.986], [7.867, 5.165, 24.414], [2.134, 1.579, 18.923], [10.308, 1.665, 24.356], [5.057, 5.165, 24.362], [2.284, 6.914, 22.596], [6.42, 1.667, 22.887], [3.671, 8.635, 20.507], [5.967, 8.309, 15.938], [3.759, 6.913, 23.988], [3.756, 3.414, 23.987], [10.024, -0.059, 20.245], [10.253, 6.913, 22.396], [5.056, 8.664, 24.359], [8.908, 8.515, 20.297], [2.613, 5.164, 24.408], [0.792, 10.392, 18.629], [8.963, 5.301, 20.054], [9.012, 6.914, 23.987], [7.866, 8.67, 24.413], [0.899, 1.586, 20.697], [4.843, 3.428, 20.356], [3.704, 5.027, 20.047], [5.005, 6.914, 22.403], [10.308, 5.162, 24.353], [5.005, 3.414, 22.404], [2.285, 3.416, 22.591], [10.308, 8.659, 24.355], [6.227, 5.284, 16.517], [0.651, 7.154, 18.624], [6.152, 8.773, 20.759], [3.07, 2.69, 17.542], [7.35, 8.776, 19.084], [0.906, 5.206, 20.74], [7.534, 6.918, 22.603], [7.402, 1.625, 19.058], [7.654, 6.671, 15.975], [3.491, 7.083, 18.572], [8.6, -0.034, 18.669], [3.597, 1.819, 20.311], [0.944, 8.723, 20.725], [10.084, 6.733, 13.26], [10.126, 10.293, 13.375], [8.2, 3.271, 14.718], [7.432, 1.887, 16.839], [6.098, 10.379, 18.62], [6.804, 6.819, 14.097], [3.349, 10.399, 18.735], [4.196, 0.999, 10.512], [9.232, 10.168, 15.345], [4.107, 4.057, 14.545], [6.129, 5.138, 20.759], [2.772, 8.528, 12.404], [2.009, 5.241, 18.656], [4.506, 4.431, 12.494], [0.318, 2.725, 15.859], [2.331, 3.478, 15.722], [0.998, 8.699, 13.714], [5.991, 3.203, 18.747], [7.211, 10.338, 16.086], [3.638, 7.196, 16.337], [9.53, 7.095, 15.289], [10.406, 8.624, 16.556], [7.228, 5.01, 18.67], [2.314, 5.477, 16.467], [4.106, 6.759, 11.865], [8.756, 5.13, 16.868], [6.459, 3.88, 13.107], [4.065, 10.376, 12.663], [5.975, 3.343, 15.418], [6.182, 1.025, 11.935]]}, "notes_on_the_results": {"known_limit": "Where our DFT code holds a lanthanide's 4f shell in the core, it uses pslibrary's PAW files with an added f projector. That projector was set by agreement with VASP, so a repeat in VASP isn't wholly independent. "}, "run_times": ["melt and quench of 2 cells with the learned potential PET-MAD, 64 runs (174 atoms): 2,714 to 5,619 s each on 4 vCPUs (AMD EPYC, Intel Xeon).", "r²SCAN relaxation in our DFT code, 128 runs (174 atoms): 144 to 793 s each on 16 vCPUs (AMD EPYC, Intel Xeon).", "HSE06 single point in our DFT code, 4 runs (174 atoms): 538 to 1,112 s each on 16 vCPUs (AMD EPYC, Intel Xeon)."]}